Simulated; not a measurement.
{"title": "Self-diffusion of W in W, by vacancies", "series": ["Guests in W, on the host's site"], "method": "Plane-wave PAW DFT in our DFT code, in a neutral periodic cell of the ideal crystal, of fixed size, at 0 K, with no zero-point energy or spin–orbit coupling. The learned potential PET-OMat-S 1.0 proposed starting structures, and gives none of the values. r²SCAN relaxed them with quicker settings: a 2×2×2 k-mesh, a smearing of 0.2 eV, coarser grids, larger cores for a host's late metals, and plane waves that fade out around 390 eV. r²SCAN's energies are single points at those structures, on a 5×5×5 mesh (interpolated from a coarser one) with that cutoff at 390 eV and a search for lower electronic and magnetic states, and are extrapolated from a smearing of 0.1 eV to none. PBEsol, RPBE and optB86b-vdW gave single points on the coarse mesh, with spin only where r²SCAN has moments and with those structures stretched to each one's own lattice, and take r²SCAN's correction for the mesh.", "search": "The potential found 8 forms and tried 27 paths between them. r²SCAN then made 5 relaxations, screened the saddles that could matter by single points, and made 2 climbing-image elastic bands, from bent starts. No saddle's vibrations were calculated. The search allows one vacancy, within 5.0 Å of the guest, and at most one host atom on a wrong site, so it leaves out clusters of vacancies. This is diffusion through the perfect lattice, while in a real film grain boundaries are often much faster.", "definitions": "The guest is one marked atom of the host's. The migration barrier is the highest saddle of the lowest path found on which the guest can travel without end, over the defect's lowest form. The activation energy also has the cost of making the vacancy. A removed host atom joins the host. A relaxation volume is by how much the defect would swell a free crystal, and directions are on the conventional cell's three axes.", "known_errors": "Against measurements, the main method's activation energies were 7% off on average (0.23 eV, and at worst 32% too low, for Pt in Pt) for self-diffusion in 9 metals, and 6% off on average (0.22 eV, and at worst 17% too high, for Al in Zr) for 14 solutes in Ni, W, Ti and Zr. Differences between guests in one host were off by 0.28 eV, which is 74% of their mean size, and 10 of the 11 over 0.3 eV had the right sign. That misses our mark for the differences. The barrier wasn't checked apart from the other terms. In tests, a final mesh 1.6 times as dense moved 9 barriers by 0.01 eV on average (0.4% of their size, and 0.03 eV at most), and 21 vacancies' formation energies by 0.03 eV on average (1.4% of their size, and 0.13 eV at most). Cells of twice the size moved 14 barriers by 0.09 eV on average (3.0% of their size, and 0.39 eV at most), and 12 vacancies' formation energies by 0.07 eV on average (2.3% of their size, and 0.29 eV at most). VASP in our DFT code's place moved 7 barriers by 0.01 eV on average (0.3% of their size, and 0.02 eV at most), and 4 vacancies' formation energies by 0.01 eV on average (0.3% of their size, and 0.02 eV at most). The search can miss a lower path or form. Of 53 routes that a test searched again, twice as hard and with other potentials, 4 ended with a saddle or a resting form over 0.1 eV lower, and 2 with one that much higher, by up to 23% of the barrier. ", "host": {"name": "W", "structure": "body-centred cubic", "space_group": "Im-3m (229)", "r²SCAN lattice constants, Å": [3.169, 3.169, 3.169], "r²SCAN bulk modulus, GPa": 319, "supercell": "108 sites, at least 13.44 Å from their images"}, "values": {"migration barrier, eV": {"r²SCAN": 1.9, "PBEsol": 1.77, "RPBE": 1.68, "optB86b-vdW": 1.73}, "vacancy's formation energy, eV": {"r²SCAN": 3.61, "PBEsol": 3.41, "RPBE": 3.24, "optB86b-vdW": 3.27}, "activation energy with equilibrium vacancies, eV": {"r²SCAN": 5.51, "PBEsol": 5.18, "RPBE": 4.92, "optB86b-vdW": 5.01}, "directions": "That barrier is for travel in all three dimensions.", "agreement": "r²SCAN, PBEsol, RPBE and optB86b-vdW put the migration barrier from 1.68 to 1.90 eV, a spread of 12% of r²SCAN's value."}, "rates": {"about": "Each is log₁₀ of a rate in s⁻¹, as ν exp(−E/kT) with that functional's energy. ν is 2.6 THz, the frequency in a sine-shaped well of the limiting hop's r²SCAN height, length and mass. That leaves out the entropy and the number of equivalent hops, which can add two or more decades, and an error of 0.1 eV is 0.75 decades at 400 °C.", "one vacancy's passages over the highest saddle": {"100 °C": {"r²SCAN": -13.2, "PBEsol": -11.4, "RPBE": -10.3, "optB86b-vdW": -11.0}, "400 °C": {"r²SCAN": -1.8, "PBEsol": -0.8, "RPBE": -0.2, "optB86b-vdW": -0.6}, "800 °C": {"r²SCAN": 3.5, "PBEsol": 4.1, "RPBE": 4.5, "optB86b-vdW": 4.3}}, "one guest atom's, with equilibrium vacancies": {"100 °C": {"r²SCAN": -62.0, "PBEsol": -57.6, "RPBE": -54.1, "optB86b-vdW": -55.2}, "400 °C": {"r²SCAN": -28.8, "PBEsol": -26.4, "RPBE": -24.4, "optB86b-vdW": -25.1}, "800 °C": {"r²SCAN": -13.4, "PBEsol": -11.9, "RPBE": -10.7, "optB86b-vdW": -11.1}}}, "the lowest form, in r²SCAN": {"form": "The guest is on a site of W, 0.03 Å from its centre. Empty site: W (3.1 Å from the guest).", "guest's nearest atoms' distances, Å": {"W": [2.72, 2.72, 2.72, 2.72, 2.76, 2.76, 2.76, 2.76, 3.16, 3.16, 3.16, 3.16, 3.19]}, "guest's Bader charge, e": -0.09, "guest's Bader volume, Å³": 16.7, "guest's moment, μB": 0.0, "relaxation volume, Å³": -5.0, "atoms around the guest (x y z from it, Å)": "W 1.57 -1.57 -1.57; W -1.57 -1.57 1.57; W 1.57 -1.57 1.57; W -1.57 -1.57 -1.57; W 1.58 1.61 1.58; W -1.58 1.61 -1.58; W 1.58 1.61 -1.58; W -1.58 1.61 1.58; W 3.16 0.02 0.00; W -3.16 0.02 0.00; W 0.00 0.02 3.16; W 0.00 0.02 -3.16; W 0.00 3.19 0.00"}, "the highest saddle, in r²SCAN": {"on a hop in which": "the guest moves 2.7 Å", "guest's nearest atoms' distances, Å": {"W": [2.66, 2.67, 2.67, 2.69, 2.69, 2.69, 3.31, 3.31, 3.32]}, "guest's Bader charge, e": 0.11, "guest's Bader volume, Å³": 18.4, "guest's moment, μB": 0.0, "relaxation volume, Å³": -4.4, "atoms around the guest (x y z from it, Å)": "W -2.34 0.90 0.90; W 0.90 -2.34 0.90; W 0.90 0.90 -2.35; W -0.72 -0.72 2.49; W -0.72 2.49 -0.72; W 2.48 -0.72 -0.72; W -2.26 -2.26 0.87; W -2.26 0.87 -2.26; W 0.87 -2.27 -2.27; W 2.42 -0.69 2.42; W 2.42 2.42 -0.69; W -0.68 2.43 2.43"}, "path": {"about": "Energies here are r²SCAN's with the quicker settings, over form A, which is the lowest with the final ones. These hops can be repeated without end, and each round advances the guest by 0.91 Å along [1 -1 -1] on average.", "forms": {"A": {"energy, eV": 0.0, "form": "The guest is on a site of W, 0.03 Å from its centre. Empty site: W (3.1 Å from the guest)."}, "B": {"energy, eV": 0.0, "form": "The guest is on a site of W, 0.02 Å from its centre. Empty site: W (2.7 Å from the guest)."}}, "hops": [{"from": "A", "to": "B", "in which": "an atom of W moves 2.7 Å", "top, eV": 1.85}, {"from": "B", "to": "B", "in which": "the guest moves 2.7 Å", "top, eV": 1.85}, {"from": "B", "to": "A", "in which": "an atom of W moves 2.7 Å", "top, eV": 1.85}]}, "run_times": ["r²SCAN relaxation of the perfect supercell, in our DFT code (108 atoms): 88 s on 16 vCPUs (AMD EPYC).", "r²SCAN single points at the full cutoff, on the fine mesh with a search for lower electronic states, and on the coarse mesh, in our DFT code, 5 runs (107 to 108 atoms): 677 to 1,007 s each on 16 vCPUs (AMD EPYC).", "single points in PBEsol, RPBE, optB86b-vdW, in our DFT code, 3 runs (107 to 108 atoms): 167 to 448 s each on 8 vCPUs (AMD EPYC).", "relaxations of a reference crystal or molecule in each functional, in our DFT code, 2 runs (1 atoms): 4 to 8 s each on 8 vCPUs (AMD EPYC).", "a search for forms and paths with the learned potential PET-OMat-S 1.0, which only proposes structures (107 atoms): 437 s on 8 vCPUs (AMD EPYC).", "a stretch of the search for the lowest path, which is many r²SCAN relaxations and elastic bands, in our DFT code (107 atoms): 1,892 s on 16 vCPUs (AMD EPYC).", "a search for single sites' forms with the learned potential PET-OMat-S 1.0, which only proposes structures (107 atoms): 94 s on 4 vCPUs (AMD EPYC).", "r²SCAN relaxations of one site, in our DFT code (107 atoms): 191 s on 8 vCPUs (AMD EPYC)."]}